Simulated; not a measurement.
{"formula": "Ca3Cu2Si4", "space_group": "C2/m", "property": "plasma frequency and Fermi velocity", "method": {"name": "r²SCAN", "program": "The DFT code and BoltzTraP2 26.3.1", "known_error": "In our tests on 28 metals, its plasma frequencies missed the measured ones by 13% in the median and were mostly too high, most of all in the magnets Fe and FeSn, at 1.7 and 2.6 times the measured."}, "notes": ["BoltzTraP2 interpolated the bands from 914 irreducible k-points. The sums over the Fermi surface are at 300 K, without spin–orbit coupling. The plasma frequency is Drude's, unscreened. All electrons are taken to have one mean free path λ, which isn't calculated. Correlations that make electrons heavier are left out."], "caution": "The crystal's structure or ground state is in some doubt; see the notes after the results.", "values": {"plasma_frequency_eV": 3.62, "rms_fermi_velocity_1e5_m_per_s": 5.25, "resistivity_times_mean_free_path_1e-16_ohm_m2": 21.7, "lowest_plasma_frequency_eV": 2.14, "highest_plasma_frequency_eV": 4.43, "resistivity_times_mean_free_path_along_best_axis_1e-16_ohm_m2": 15.1, "resistivity_times_mean_free_path_along_worst_axis_1e-16_ohm_m2": 51.0}, "structure": {"cell": {"a": 11.198, "b": 3.959, "c": 8.268, "beta": 97.42}, "sites": [["Ca", "2a", 0, 0, 0], ["Ca", "4i", 0.3353, 0, 0.3367], ["Cu", "4i", 0.3904, 0, 0.7211], ["Si", "4i", 0.0548, 0, 0.3884], ["Si", "4i", 0.2812, 0, 0.9364]], "relaxed_in": "r²SCAN", "starting_structure": "a calculated one from the Alexandria database"}, "ground_state": {"method": "r²SCAN", "program": "dft", "energy_above_hull_meV_per_atom": 5, "magnetic_order": "none"}, "notes_on_the_results": {"notes": ["The plasma frequency is 4.43 eV along b, 3.90 at 8° from [10−1] and 2.14 at 9° from [101], with a root mean square of 3.62. On their own k-mesh, these sums have 0.37 states per eV and atom at the Fermi level.", "The resistivity times λ is 15.1 × 10⁻¹⁶ Ω m² along b, 19.2 at 3° from [10−1] and 51.0 at 14° from [101], with a harmonic mean of 21.7.", "The remaining notes are on the crystal's structure and ground state.", "The crystal's relaxation moved far from the starting structure."]}, "run_times": {"this_property": ["r²SCAN single point with band energies, 5 runs (9 atoms, 240 k-points): from 10 s (bands at 124 k-points) to 19 s (bands at 914 k-points) on 16 vCPUs (AMD EPYC), summing to 68 s.", "BoltzTraP2, band interpolation and Boltzmann transport, 3 runs (9 atoms, 4 bands): from 3 s (124 irreducible k-points) to 7 s (914 irreducible k-points) on 4 vCPUs (AMD EPYC), summing to 14 s.", "Together these used 19 vCPU-minutes."]}}